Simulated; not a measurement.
{"formula": "Ba2BiPuO6", "space_group": "C2/m", "property": "band gap", "method": {"name": "HSE06, without phonons or spin–orbit coupling", "program": "dft", "known_error": "We have no test on such magnets, and in our tests on four magnetic dioxides of actinides HSE06 missed the measured gap by 0.3 eV on average."}, "notes": ["Whether the gap is direct is judged in the zone of the magnetic cell, which is twice as large as the crystal's primitive cell and folds its bands.", "HSE06 with spin–orbit coupling isn't set up here for magnets.", "Spin–orbit coupling, which is left out, splits a partly filled f shell, and may change this gap markedly.", "The remaining notes are on the crystal's structure and ground state.", "A partly filled 5f shell has several states in r²SCAN, and a calculation can end in one that is up to 0.1 eV per atom above the lowest, with another gap and another ranking of the magnetic orders.", "r²SCAN puts the filled 5f levels of plutonium too high and the empty ones too low, so the real gap may be much wider than r²SCAN's, as it was by 1.5 to 2 eV in our tests of three dioxides.", "r²SCAN can choose the wrong magnetic order, or give one to a crystal that really has none."], "caution": "The crystal's structure or ground state is in some doubt; see the notes after the results.", "values": {"band_gap_eV": 2.38, "gap_type": "indirect, but nearly direct", "least_direct_gap_eV": 2.41, "band_gap_with_spin_orbit_eV": null}, "structure": {"cell": {"a": 10.717, "b": 6.192, "c": 6.259, "beta": 125.49}, "sites": [["Ba", "4i", 0.2497, 0, 0.7407], ["Bi", "2a", 0, 0, 0], ["Pu", "2d", 0, 0.5, 0.5], ["O", "4i", 0.2618, 0, 0.1808], ["O", "8j", 0.0456, 0.2591, 0.307]], "relaxed_in": "r²SCAN", "starting_structure": "a calculated one, made by putting other elements into a structure from the Materials Project or the Crystallography Open Database and relaxing it with the learned potential PET-OMat"}, "ground_state": {"method": "r²SCAN", "program": "dft", "energy_above_hull_meV_per_atom": 0, "band_gap_eV": 1.37, "band_gap_with_spin_orbit_eV": 1.22, "magnetic_order": "antiferromagnetic"}, "notes_on_the_results": {"notes": ["The remaining notes are on the crystal's structure and ground state.", "The ground state's moments on plutonium are the spins alone, without the orbital moments that spin–orbit coupling brings. The real moments on plutonium, and their order, may be quite different, or they may vanish."]}, "run_times": {"this_property": ["HSE06 single point with band energies, with its SCF unconverged, 3 runs (20 atoms, 24 k-points, bands at 4 k-points, spin-polarised): 78 s to 2.8 min each on 16 vCPUs (AMD EPYC), summing to 6.7 min.", "PBEsol+U single point, 2 runs (20 atoms, 12 k-points, spin-polarised): 16 to 33 s each on 4 vCPUs (AMD EPYC).", "PBEsol+U search for the lowest filling of the orbitals (20 atoms, 12 k-points, spin-polarised, light settings): 79 s on 4 vCPUs (AMD EPYC).", "HSE06 single point with band energies (20 atoms, 24 k-points, bands at 4 k-points, spin-polarised): 52 min on 16 vCPUs (AMD EPYC).", "Together these used 16 vCPU-hours."]}}